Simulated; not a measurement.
{"material": "amorphous Hf₇₃Ba₂₇ oxynitride with 49% N", "family": "amorphous high-κ oxides", "design": {"base": "Hf", "second": "Ba", "second_percent": 27, "third": null, "third_percent": 0, "fourth": null, "fourth_percent": 0, "nitrogen": 49}, "nominal_atomic_percent": {"Ba": 11.3, "Hf": 30.55, "N": 28.49, "O": 29.66}, "method": "One cell of this glass, which learned potentials quenched from the melt and DFT then relaxed. One cell's values scatter about the glass's. Springs kept the hot anions from pairing. So fast a quench leaves more disorder than a real glass has, and the composition may really crystallise or unmix. VASP then calculated the cells in r²SCAN+rVV10 at one k-point, without spin. A cell counts as relaxed if no force is over 0.15 eV/Å. A learned potential proposes how the ions follow a strain or a field, and directions in which it slides are pinned. That can leave one cell's modulus a fifth too high. The moduli are Voigt's averages, an upper bound. Neighbours are counted within 1.32 times the cation's usual distance to its three nearest anions, and their means are over the cations. The mean bond length averages each kind of bond's median. The formation energy is from the elements' crystals and molecules, whose runs had their own cutoff and k-meshes, with no correction. The electrons' responses are plain r²SCAN's. The spectrum is of independent electrons on a finer mesh, with the empty bands raised by HSE06's shift. Tauc's line is fitted where α is 30,000 to 200,000 per cm, and no gap is given where it ends well below the cells' lowest transitions. The index is at 633 nm, from ε∞ in a finite field, with that spectrum's dispersion.", "check_against_measurements": {"summary": "Against measurements on dense films and bulk glasses of oxides and oxynitrides, this method's mean error, and its root-mean-square error in a change, were: density 1% low and 5% (45 cases); Young's modulus 18% low and 21% (29 cases); index 1% high and 3% (34 cases); dielectric constant κ 3% low and 37% (76 cases); Tauc gap 13% low and 23% (31 cases, and 1 with no value). Over amorphous materials of all sorts, they were 1% high and 2% for 50 bond lengths, and 1% high and 13% for 53 coordination numbers. No formation energy or thermal conductivity was compared.", "properties": {"density": {"bar": "met", "least_change_taken_as_resolved": "12%"}, "Young's modulus": {"bar": "missed, with an error in a change of 21% (23% among films), against a bar of 11% and 64% for predicting no change", "least_change_taken_as_resolved": "26%"}, "refractive index": {"bar": "missed, with an error in a change of 4.1% among films, against a bar of 3.5% and 19% for predicting no change", "least_change_taken_as_resolved": "7%"}, "dielectric constant κ": {"bar": "missed, with an error in a change of 37% (45% among films), against a bar of 15% and 90% for predicting no change", "least_change_taken_as_resolved": "57%"}, "Tauc gap": {"bar": "missed, with an error in a change of 23%, against a bar of 9% and 39% for predicting no change", "least_change_taken_as_resolved": "26%"}, "mean bond length": {"bar": "missed, with an error in a change of 2.7% among films, against a bar of 2% and 22% for predicting no change", "least_change_taken_as_resolved": "4%"}, "mean coordination number": {"bar": "missed, with an error in a change of 13% (15% among films), against a bar of 10% and 69% for predicting no change", "least_change_taken_as_resolved": "17%"}}}, "atoms_in_the_cell": {"Ba": 11, "Hf": 30, "N": 28, "O": 29}, "density_g_per_cm3": 8.356, "youngs_modulus_gpa": 90.54, "mean_coordination": 5.78, "mean_bond_length_angstrom": 2.345, "formation_energy_ev_per_atom": -2.564, "static_dielectric_constant": 21.27, "refractive_index": 2.329, "tauc_gap_ev": 2.867, "bulk_modulus_gpa": 79.967, "shear_modulus_gpa": 34.523, "electronic_dielectric_constant": 5.064, "hse06_gap_between_levels_at_gamma_ev": 3.225, "failures": [], "structure_from_the_learned_potential": {"cubic_cell_side_angstrom": 11.59, "positions_angstrom": {"Ba": [[3.716, 7.426, 7.226], [6.942, 6.618, 5.227], [9.927, 0.415, 5.634], [7.342, 2.537, 3.249], [7.56, 2.201, 8.691], [0.779, 6.953, 4.873], [1.1, 1.512, 0.924], [7.161, 6.441, 8.707], [1.185, 10.297, 6.784], [3.382, 0.403, 4.405], [5.249, 10.998, 0.425]], "Hf": [[1.891, 5.379, 1.914], [3.666, 8.692, 2.817], [7.226, 4.582, 0.037], [7.363, 9.685, 9.403], [4.153, 4.328, 5.72], [2.135, 10.376, 10.456], [9.51, 8.872, 3.835], [0.217, 3.244, 3.794], [1.385, 4.069, 7.054], [11.141, 2.171, 9.016], [4.168, 3.097, 0.202], [9.807, 4.305, 5.911], [1.669, 4.845, 10.368], [4.439, 4.279, 8.79], [9.977, 8.195, 7.38], [0.886, 7.627, 9.296], [9.26, 10.731, 1.312], [4.563, 7.309, 11.077], [10.013, 8.037, 11.214], [7.17, 7.519, 1.177], [10.238, 5.189, 8.779], [2.654, 1.43, 8.526], [8.939, 5.496, 2.705], [10.674, 10.906, 9.967], [4.494, 10.421, 8.506], [4.821, 5.389, 2.765], [10.273, 4.618, 0.292], [1.011, 8.385, 0.983], [6.977, 10.529, 3.427], [6.877, 10.133, 6.464]], "N": [[9.526, 6.102, 6.961], [2.948, 4.635, 3.432], [0.925, 6.531, 11.407], [9.161, 6.547, 0.765], [0.938, 2.066, 7.53], [9.911, 3.329, 7.704], [7.958, 8.779, 7.69], [8.81, 9.698, 10.979], [3.57, 5.867, 9.724], [0.191, 4.427, 5.442], [8.715, 4.645, 10.177], [5.342, 5.197, 7.169], [3.705, 0.059, 9.91], [0.81, 5.388, 8.56], [11.487, 4.498, 2.141], [7.716, 9.137, 4.776], [0.254, 9.186, 10.684], [3.468, 3.1, 7.23], [8.692, 3.864, 1.352], [5.525, 8.859, 9.764], [6.981, 6.107, 2.535], [6.547, 11.187, 8.331], [10.298, 7.305, 9.332], [6.342, 6.399, 11.192], [2.672, 9.542, 0.803], [11.474, 3.591, 10.493], [2.583, 9.099, 8.965], [0.869, 0.381, 9.705]], "O": [[3.062, 3.024, 9.901], [1.234, 1.588, 3.581], [5.596, 3.893, 1.361], [8.406, 4.632, 4.484], [4.563, 7.167, 3.788], [10.717, 9.009, 1.623], [5.074, 9.498, 6.584], [7.011, 0.179, 5.047], [5.303, 8.4, 1.172], [10.542, 0.198, 0.325], [10.507, 10.111, 8.116], [8.026, 9.132, 2.15], [5.765, 3.505, 10.268], [3.893, 1.471, 1.108], [5.04, 10.325, 3.092], [3.353, 0.068, 7.191], [9.588, 10.9, 3.342], [2.361, 3.894, 0.572], [2.607, 9.546, 4.237], [0.558, 7.923, 7.338], [1.815, 7.396, 2.554], [10.565, 9.114, 5.506], [5.575, 4.202, 4.305], [3.765, 6.17, 1.13], [2.615, 5.499, 6.143], [9.908, 6.934, 3.743], [7.517, 0.131, 1.801], [9.588, 0.91, 9.268], [10.054, 2.571, 4.464]]}}, "structure_relaxed_by_dft": {"cubic_cell_side_angstrom": 11.534, "positions_angstrom": {"Ba": [[3.632, 7.557, 6.818], [6.919, 6.602, 5.193], [10.0, 0.439, 5.568], [7.259, 2.467, 3.235], [7.498, 2.22, 8.62], [0.725, 6.888, 4.853], [1.033, 1.5, 0.95], [7.093, 6.504, 8.651], [1.24, 10.271, 6.718], [3.433, 0.424, 4.363], [5.23, 10.909, 0.488]], "Hf": [[1.807, 5.375, 1.907], [3.688, 8.594, 2.858], [7.088, 4.548, 0.011], [7.421, 9.728, 9.388], [4.125, 4.33, 5.703], [2.183, 10.379, 10.425], [9.526, 8.812, 3.787], [0.221, 3.218, 3.768], [1.348, 4.054, 7.005], [11.071, 2.12, 8.947], [4.096, 2.954, 0.154], [9.708, 4.27, 5.859], [1.583, 4.775, 10.368], [4.346, 4.426, 8.772], [9.994, 8.162, 7.349], [1.1, 7.554, 9.246], [9.22, 10.66, 1.284], [4.474, 7.35, 11.013], [10.066, 7.903, 11.141], [7.12, 7.462, 1.134], [10.155, 5.173, 8.708], [2.678, 1.462, 8.463], [8.87, 5.407, 2.692], [10.66, 10.815, 9.919], [4.546, 10.411, 8.493], [4.758, 5.296, 2.733], [10.109, 4.515, 0.253], [1.028, 8.396, 1.017], [7.017, 10.474, 3.423], [6.941, 10.15, 6.45]], "N": [[9.46, 6.079, 6.904], [2.845, 4.595, 3.428], [0.851, 6.488, 11.425], [9.077, 6.488, 0.751], [0.938, 2.031, 7.463], [9.815, 3.293, 7.648], [7.996, 8.782, 7.691], [8.897, 9.606, 10.927], [3.348, 6.019, 9.637], [0.145, 4.402, 5.405], [8.62, 4.623, 10.12], [5.255, 5.295, 7.126], [3.743, 0.155, 9.886], [0.764, 5.296, 8.523], [11.361, 4.461, 2.13], [7.743, 9.084, 4.776], [0.363, 9.114, 10.619], [3.475, 3.131, 7.233], [8.567, 3.767, 1.327], [5.595, 8.919, 9.815], [6.898, 6.02, 2.466], [6.588, 11.203, 8.296], [10.329, 7.245, 9.257], [6.217, 6.365, 11.085], [2.694, 9.542, 0.841], [11.393, 3.509, 10.46], [2.705, 9.085, 8.939], [0.889, 0.389, 9.672]], "O": [[2.99, 3.108, 9.836], [1.155, 1.483, 3.657], [5.471, 3.823, 1.319], [8.278, 4.574, 4.455], [4.533, 7.054, 3.863], [10.681, 8.973, 1.678], [5.137, 9.513, 6.585], [7.076, 0.208, 5.032], [5.251, 8.344, 1.213], [10.5, 0.209, 0.317], [10.548, 10.066, 8.044], [7.977, 9.057, 2.136], [5.666, 3.529, 10.186], [3.791, 1.402, 1.199], [5.062, 10.234, 3.134], [3.399, 0.101, 7.153], [9.494, 10.854, 3.329], [2.368, 3.868, 0.596], [2.691, 9.413, 4.365], [0.686, 7.879, 7.32], [1.807, 7.391, 2.583], [10.606, 9.031, 5.446], [5.487, 4.076, 4.251], [3.7, 6.192, 1.155], [2.55, 5.462, 6.103], [9.824, 6.851, 3.732], [7.473, 0.114, 1.743], [9.537, 0.841, 9.202], [9.963, 2.584, 4.381]]}}, "run_times": ["melt and quench on the learned potential PET-MAD-S 1.6 (with VASP's single points, to correct its pressure), 6 runs (98 to 100 atoms): 4,563 to 8,971 s each on 4 vCPUs (AMD EPYC, Intel Xeon).", "r²SCAN+rVV10 relaxation in VASP, 6 runs (98 to 100 atoms): 1,111 to 3,309 s each on 16 vCPUs (AMD EPYC, Intel Xeon).", "r²SCAN response to a field in VASP, 4 runs (98 atoms): 2,046 to 3,546 s each on 16 vCPUs (AMD EPYC, Intel Xeon).", "r²SCAN+rVV10 force constants in VASP, 4 runs (98 atoms): 801 to 1,395 s each on 16 vCPUs (AMD EPYC, Intel Xeon).", "r²SCAN+rVV10 elastic constants in VASP, 6 runs (98 to 100 atoms): 1,265 to 2,024 s each on 16 vCPUs (AMD EPYC, Intel Xeon).", "HSE06 levels in VASP, 4 runs (98 atoms): 347 to 418 s each on 16 vCPUs (AMD EPYC, Intel Xeon).", "r²SCAN optical spectrum in VASP, 4 runs (98 atoms): 745 to 1,287 s each on 16 vCPUs (AMD EPYC, Intel Xeon)."]}